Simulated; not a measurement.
{"formula": "RbFeF4", "space_group": "Pmmn", "property": "electric field gradients and quadrupole couplings", "method": {"name": "r²SCAN+U (U = 2.5 eV on Fe)", "program": "dft", "known_error": "In our tests on 74 crystals, none a known magnet or with a U, 83 quadrupole couplings lay typically 10% from the measured ones, but small ones can be far off, and in four salts with nearly degenerate d orbitals Fe's Mössbauer splittings were mostly 1.6 to 3 times too large."}, "notes": ["The gradients are for atoms at rest. Vzz is the tensor's principal value of largest size. A coupling is the size of eQVzz/h, for the isotope's tabulated quadrupole moment Q (Stone, IAEA, INDC(NDS)-0833, 2021). A site's number counts its element's sites in the structure's order.", "The gradients are those of the magnetic state, whose order, uneven filling of the orbitals or slight distortion can give a site a gradient or an asymmetry that the structure's symmetry forbids. Where it makes a site's atoms differ, the largest is given. An NQR line leaves out the hyperfine field of that order, which would split it.", "The remaining notes are on the crystal's structure and ground state.", "In our tests on five chlorides and bromides, the gap in r²SCAN with a U was up to 1.5 eV too narrow. We have tested no fluoride, whose gap may be several eV too narrow.", "r²SCAN+U can choose the wrong magnetic order, or give one to a crystal that really has none."], "values": {"sites": {"Rb1": {"Vzz_1e21_V_per_m2": -2.4, "asymmetry": 0.22, "Vzz_axis": "along c", "isotope": "87Rb", "quadrupole_coupling_size_MHz": 7.76, "highest_NQR_line_MHz": 3.91}, "Rb2": {"Vzz_1e21_V_per_m2": -0.77, "asymmetry": 0.09, "Vzz_axis": "along b", "isotope": "87Rb", "quadrupole_coupling_size_MHz": 2.47, "highest_NQR_line_MHz": 1.24}, "Fe": {"Vzz_1e21_V_per_m2": -7.63, "asymmetry": 0.05}, "F1": {"Vzz_1e21_V_per_m2": 10.3, "asymmetry": 0.13}, "F2": {"Vzz_1e21_V_per_m2": 10.5, "asymmetry": 0.21}, "F3": {"Vzz_1e21_V_per_m2": 6.03, "asymmetry": 0.08}}}, "structure": {"origin_choice": 2, "cell": {"a": 7.593, "b": 7.616, "c": 6.34}, "sites": [["Rb", "2a", 0.25, 0.25, 0.4564], ["Rb", "2b", 0.25, 0.75, 0.4861], ["Fe", "4c", 0, 0, 0], ["F", "4e", 0.25, 0.5524, 0.0549], ["F", "4f", 0.0475, 0.25, 0.0506], ["F", "8g", 0.0395, 0.0252, 0.7087]], "relaxed_in": "r²SCAN+U (U = 2.5 eV on Fe)", "starting_structure": "a calculated one from the Materials Project"}, "ground_state": {"method": "r²SCAN+U", "program": "dft", "energy_above_hull_meV_per_atom": 0, "magnetic_order": "antiferromagnetic"}, "notes_on_the_results": {"notes": ["The remaining notes are on the crystal's structure and ground state.", "The crystal's relaxation began in space group P2_12_12 with 24 atoms in the primitive cell, and ended within 0.03 Å of the higher symmetry of space group Pmmn."]}, "run_times": {"this_property": ["r²SCAN+U single point with electric field gradients (48 atoms, 75 k-points, spin-polarised): 54 s on 16 vCPUs (AMD EPYC)."]}}